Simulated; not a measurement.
{"formula": "Er5Au2Bi", "space_group": "I4/mcm", "property": "surface energy and work function", "of": {"face": "(0 0 1)", "terminations": ["Bi, with 2 Er at 1.43 Å beneath it as cut", "2 Er, with ErAu2 at 1.80 Å beneath it as cut"]}, "method": {"name": "r²SCAN on a slab", "program": "our DFT code", "known_error": "In our r²SCAN tests, work functions were 0.2 eV too low on average and up to 0.7 (37 faces of 16 crystals), and five elements' mean surface energies within 21% of measurement; compounds' are untested."}, "notes": ["The surface stress is rough: in our test on one face of a metal, it went from 0.8 to 1.9 N/m with the mesh and the thickness.", "The cut breaks 18.6 Er–Er (3.59 to 3.78 Å) and 15.5 Er–Bi (3.23 to 3.36 Å) bonds per nm², for the two new faces together.", "The slab's two sides differ, so its energy and stress are their means, and any pair of numbers is in the order of the terminations.", "The slab is bare and stoichiometric. A learned potential (PET-OMat) chose its cut and starting positions, from which r²SCAN relaxed it, with its middle held. A reconstruction may have been missed, and no other thickness was tried.", "The values leave out spin–orbit coupling.", "The remaining notes are on the crystal's structure and ground state.", "Er is calculated as trivalent, with its 4f electrons held in the core, so their moment and levels are left out. Its PAW file is pslibrary's, regenerated with an added f projector that was set by agreement with VASP.", "The ground state's values with spin–orbit coupling are our DFT code's without it, plus the changes that VASP finds in r²SCAN, since our DFT code can't add it with our PAW files that hold 4f electrons in the core."], "values": {"mean_surface_energy_J_per_m2": 0.92, "work_function_eV": [4.4, 3.02], "mean_tensile_surface_stress_averaged_over_directions_N_per_m": 0.7, "outer_atoms_move_out_from_slab_middle_A": [{"Bi": -0.09}, {"Er": -0.1}]}, "structure": {"cell": {"a": 8.022, "c": 12.921}, "sites": [["Er", "4c", 0, 0, 0], ["Er", "16l", 0.154, 0.654, 0.1395], ["Au", "8h", 0.3615, 0.8615, 0], ["Bi", "4a", 0, 0, 0.25]], "relaxed_in": "r²SCAN", "starting_structure": "a calculated one from the Materials Project", "slab": {"atoms": 32, "thickness_A": 12.9, "surface_cell": {"a": 8.02, "b": 8.02, "gamma": 90.0}}}, "ground_state": {"method": "r²SCAN", "program": "our DFT code", "energy_above_hull_meV_per_atom": 12, "magnetic_order_without_4f_moments": "none"}, "notes_on_the_results": {"notes": ["Another cut of this face gives 0.87 J/m²."]}, "run_times": {"this_property": ["The learned potential PET-OMat, first guess at the structure, which DFT may not use (16 atoms): 9 s on 4 vCPUs (AMD EPYC).", "The learned potential PET-OMat, screening and relaxations of candidate slabs, 3 runs (at most 112 atoms): from 59 s (1 face) to 2.8 min (13 faces) on 16 vCPUs (AMD EPYC), summing to 4.8 min.", "Our DFT code, r²SCAN relaxation in a fixed cell, 7 runs (cell with vacuum): from 49 s (32 atoms, 25 k-points, 5 steps) to 8.2 min (64 atoms, 15 k-points, 6 steps) on 16 vCPUs (Intel Xeon), summing to 22 min.", "Our DFT code, r²SCAN single point, 13 runs: from 47 s (16 atoms, 539 k-points) to 19 min (64 atoms, 28 k-points, cell with vacuum) on 16 vCPUs (Intel Xeon), summing to 59 min.", "Together these used 23 vCPU-hours.", "These runs were for 7 cuts of its faces together."]}}